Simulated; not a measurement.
{"formula": "Na2AmCl6", "space_group": "P4_2/mnm", "property": "relaxed structure and formation energy", "method": {"name": "r²SCAN+rVV10", "program": "dft", "known_error": "On compounds of Pa to Cm in our tests, with or without rVV10, it missed over 50 measured formation enthalpies by 0.07 to 0.08 eV per atom and 147 volumes by 2.2% on average."}, "notes": ["DFT took every step of the relaxation. No distortion of lower symmetry was looked for, except any that an order of spins or orbitals brings, so the crystal may be unstable against one.", "The values with spin–orbit coupling rest on a further run, with no atom moved and the spins started along c. All the others leave it out. With Pa to Cm we haven't tested the coupling's effect on the formation energy against measurement, and it can differ much between functionals and between programs.", "The hull is built from a list of measured and predicted phases of these elements, in the same method. Most of those were relaxed by a learned potential and then loosely by DFT, which in a few left the potential's cell as it was.", "In our tests the cohesive energies of Th to Cm missed by up to 1 eV per atom.", "The density takes Am's mass number as 243.", "A label such as Cl1 counts that element's sites, in the structure's order.", "The formation energy is relative to bcc Na, double hcp Am (antiferromagnetic in r²SCAN+rVV10, unlike the real metal) and Cl₂ molecules.", "Nearly all the compounds of Am from which the hull is built are copies of like elements' compounds, so a missing competing phase is likelier than usual.", "A partly filled 5f shell has several states in r²SCAN, and a calculation can end in one that is up to 0.1 eV per atom above the lowest, with another gap and another ranking of the magnetic orders. In our tests against measurement, r²SCAN bound trivalent americium too weakly, by about 0.8 eV for each Am atom, and tetravalent by 0.4. So it can make americium divalent where it really isn't.", "The moments on americium are the spins alone, without the orbital moment, which opposes the spin and is usually as large or larger. The real moments on americium, and their order, may be quite different, or they may vanish.", "Americium has no stable isotope, so this crystal is radioactive.", "Its gap is called direct or indirect in the zone of the magnetic cell, which is twice as large as the crystal's primitive cell and folds its bands. r²SCAN puts the filled 5f levels of americium too high and the empty ones too low, so the real gap may be much wider than r²SCAN's, as it was by 1.5 to 2 eV in our tests of three dioxides.", "With spin–orbit coupling a gap in r²SCAN+rVV10 is usually too narrow, so it needn't be nearer the real one than the gap without.", "r²SCAN+rVV10 can choose the wrong magnetic order, or give one to a crystal that really has none."], "caution": "Some of these results are doubtful; see the notes after them.", "structure": {"cell": {"a": 6.281, "c": 12.454}, "sites": [["Na", "4e", 0, 0, 0.3332], ["Am", "2a", 0, 0, 0], ["Cl", "4f", 0.2912, 0.2912, 0], ["Cl", "8j", 0.3083, 0.3083, 0.3406]], "relaxed_in": "r²SCAN+rVV10", "before_relaxation": {"source": "a guess, made by putting other elements into another crystal's structure, with its cell estimated from like compounds, by learned potentials and a fit to DFT's volumes", "space_group": "P4_2/mnm", "cell": {"a": 6.423, "c": 12.251}, "sites": [["Na", "4e", 0, 0, 0.3354], ["Am", "2a", 0, 0, 0], ["Cl", "4f", 0.2871, 0.2871, 0], ["Cl", "8j", 0.3065, 0.3065, 0.3435]]}}, "values": {"formation_energy_eV_per_atom": -2.008, "energy_above_hull_meV_per_atom": 37, "cohesive_energy_eV_per_atom": 3.43, "band_gap_eV": 0.71, "gap_is_direct": false, "least_direct_gap_eV": 0.73, "density_g_per_cm3": 3.39, "volume_Å3_per_atom": 27.29, "magnetic_order": "antiferromagnetic", "kind_of_order_is_decided_in_this_method": true, "net_moment_μB_per_formula_unit": 0.0, "formation_energy_with_spin_orbit_eV_per_atom": -2.042, "band_gap_with_spin_orbit_eV": 0.61, "dimensions_of_bonding": 3, "is_polar": false, "nearest_neighbours_Å": {"Am–Cl": 2.59, "Na–Cl": 2.74}, "neighbours": {"Na": "6 Cl (2 at 2.74, 2 at 2.75 and 2 at 2.78 Å) [NaCl₆ octahedron, angles 76 to 100°]", "Am": "6 Cl (2 at 2.59 and 4 at 2.62 Å) [AmCl₆ octahedron, angles 81 to 99°]", "Cl1": "1 Am at 2.59 Å and 2 Na at 2.78 Å", "Cl2": "1 Am at 2.62 Å and 2 Na at 2.74 and 2.75 Å"}, "lowest_mixture_of_other_formulas": [{"formula": "NaCl", "space_group": "Fm-3m", "share_of_atoms": 0.444, "formation_energy_eV_per_atom": -2.147, "structure_is_from": "the Materials Project"}, {"formula": "AmCl3", "space_group": "P6_3/m", "share_of_atoms": 0.444, "formation_energy_eV_per_atom": -2.402}, {"formula": "Cl2", "space_group": "Cmce", "share_of_atoms": 0.111, "formation_energy_eV_per_atom": -0.207, "structure_is_from": "the Materials Project"}], "energy_above_that_mixture_meV_per_atom": 37}, "notes_on_the_results": {"notes": ["Through its 6 Cl, Na shares edges with 1 Na and 1 Am, and corners with 4 Na (Na–Cl–Na 126°) and 4 Am. Through its 6 Cl, Am shares edges with 2 Na, and corners with 8 Na.", "Another structure of this formula, one built by analogy with a form of Na₂UCl₆, in space group C2/m, lies 7 meV per atom above the crystal.", "The relaxed crystal is itself among the listed phases, one built by analogy with a form of Na₂PuCl₆.", "Spin–orbit coupling changes the gap by at most a third, and on average narrows the direct gaps by under a third of the least one, so the bands are taken not to be inverted by it. Its band edges weren't searched for again with spin–orbit coupling, so its gap with that may be too wide."]}, "run_times": {"relaxation_and_ground_state": ["r²SCAN+rVV10 single point, 3 runs (18 atoms, spin-polarised): from 53 s (32 k-points, light settings) to 67 s (18 k-points) on 4 vCPUs (Intel Xeon), summing to 2.9 min.", "r²SCAN+rVV10 single point, 9 runs (spin-polarised): from 26 s (18 atoms, 32 k-points, light settings) to 3.4 min (36 atoms, 54 k-points) on 16 vCPUs (Intel Xeon), summing to 11 min.", "r²SCAN+rVV10 relaxation (18 atoms, 75 k-points, spin-polarised, 7 steps): 2.1 min on 16 vCPUs (Intel Xeon).", "r²SCAN+rVV10 single point with band energies, 3 runs (36 atoms, spin-polarised): from 2.2 min (12 k-points, bands at 11 k-points) to 6.7 min (54 k-points, bands at 59 k-points) on 16 vCPUs (Intel Xeon), summing to 14 min.", "r²SCAN+rVV10+SOC single point with band energies (36 atoms, 12 k-points, bands at 11 k-points): 19 min on 16 vCPUs (Intel Xeon).", "Together these used 13 vCPU-hours."]}}